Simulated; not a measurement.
{"formula": "Bi6AsO12", "space_group": "R-3", "property": "magnetic ground state among collinear orders", "method": {"name": "r²SCAN", "program": "dft", "known_error": "On oxides and halides that come out as metals without a U in our tests, it told rightly whether a magnet has a net moment or is an antiferromagnet in 25 of 44, and gave moments to 32 of 38 that have no magnetic order. Its competing phases and elements may have used any of our builds. Put on one zero, their energies agreed within 0.13 meV per atom in nine of ten, but about one magnetic run in fifty ended in another state."}, "notes": ["The values leave out spin–orbit coupling."], "structure": {"cell": {"a": 10.221, "c": 9.262}, "sites": [["Bi", "18f", 0.0488, 0.244, 0.6619], ["As", "3a", 0, 0, 0], ["O", "18f", 0.0404, 0.2073, 0.3914], ["O", "18f", 0.0426, 0.1693, 0.889]], "relaxed_in": "r²SCAN", "starting_structure": "a calculated one from the Alexandria database"}, "values": {"magnetic_order": "none", "kind_of_order_is_decided_in_this_method": true, "net_moment_μB_per_formula_unit": 0.0}, "ground_state": {"method": "r²SCAN", "program": "dft", "energy_above_hull_meV_per_atom": 111}, "notes_on_the_results": {"notes": ["No moments survive from a start with parallel spins.", "The ground state's Fermi level lies about 0.2 eV below a gap of about 2.8 eV, with 1 hole between them for every 19 atoms."]}}